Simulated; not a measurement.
{"formula": "Mn3Si", "space_group": "Pmmn", "property": "magnetic ground state among collinear orders", "method": {"name": "r²SCAN", "program": "dft", "known_error": "On metals of V to Ni other than oxides and halides in our tests, it told rightly whether a magnet has a net moment or is an antiferromagnet in 82 of 96, made strong magnets' net moments 14% too large on average, and gave moments to 13 of 22 that have no magnetic order. Its competing phases and elements may have used any of our builds. Put on one zero, their energies agreed within 0.13 meV per atom in nine of ten, but about one magnetic run in fifty ended in another state."}, "notes": ["The moments are spins alone, and a site's is that within a sphere whose radius is about 0.4 of its atom's shortest bond.", "A label such as Mn1 counts that element's sites, in the structure's order.", "The polarisation is averaged over about 0.1 eV.", "Moments that are too large can reverse the polarisation's sign, as they do in iron.", "In our tests r²SCAN made most magnetic metals' net moments too large, a few by over half. A weak moment can be several times too large, and even a large one may not be real.", "r²SCAN's large moments on Mn made several metals' volumes over 5% too large in our tests."], "caution": "Some of these results are doubtful; see the notes after them.", "structure": {"origin_choice": 2, "cell": {"a": 4.318, "b": 5.18, "c": 4.457}, "sites": [["Mn", "2a", 0.25, 0.25, 0.1704], ["Mn", "4e", 0.25, -0.0031, 0.6818], ["Si", "2b", 0.25, 0.75, 0.1915]], "relaxed_in": "r²SCAN", "starting_structure": "a calculated one from the Alexandria database"}, "values": {"magnetic_order": "ferrimagnetic", "kind_of_order_is_decided_in_this_method": true, "net_moment_μB_per_formula_unit": 2.05, "magnetisation_T": 0.48, "site_moments_μB": {"Mn1": -3.38, "Mn2": 2.76, "Si": -0.08}, "spin_polarisation_at_fermi_level_percent": 5, "list_of_orders": [{"order": "the ground state's order (spins opposed in all of the Mn1–Mn2 pairs at 2.54 Å, all at 2.59 Å and all at 2.63 Å)", "energy_meV_per_magnetic_atom": -194}, {"order": "spins opposed in none of the Mn1–Mn2 pairs at 2.54 Å, none at 2.59 Å and all at 2.63 Å", "energy_meV_per_magnetic_atom": -48}, {"order": "spins opposed in none of the Mn1–Mn2 pairs at 2.54 Å, all at 2.59 Å and none at 2.63 Å", "energy_meV_per_magnetic_atom": -33}, {"order": "spins opposed in all of the Mn1–Mn2 pairs at 2.54 Å, none at 2.59 Å and none at 2.63 Å", "energy_meV_per_magnetic_atom": -2.8}, {"order": "parallel spins", "energy_meV_per_magnetic_atom": 0}]}, "ground_state": {"method": "r²SCAN", "program": "dft", "energy_above_hull_meV_per_atom": 53}, "notes_on_the_results": {"notes": ["By their coarse meshes of k-points, the list's energies can be several meV off.", "The crystal lies 53 meV per atom above another structure of this formula, one from our own calculations in space group I4/mmm.", "Spins are opposed in all of the Mn1–Mn2 pairs at 2.54 Å and in none of the Mn2–Mn2 pairs at 2.56 Å.", "This is the lowest state found from 39 collinear starts. The list's distances and energies, per Mn, are from rougher runs with fewer k-points, on one structure close to the final one. With the two compared states relaxed and with the full k-points, this state lies 127 meV per Mn below parallel spins. The list leaves out further states, from −2.2 up."]}}